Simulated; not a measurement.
{"formula": "LaRh3Si2", "space_group": "Imma", "property": "dilute substitutional solute", "of": {"solute": "Ba"}, "method": {"name": "r²SCAN supercell, relaxed in a fixed cell and corrected for its strain", "program": "our DFT code", "known_error": "In pure non-magnetic metals, plain r²SCAN missed 22 measured heats of solution by 0.13 eV on average and up to 0.5, 32 changes of volume by 0.6 Å³ and up to 3.8, with transition metals' the worst, and 18 bindings with a vacancy by 0.07 eV and up to 0.2, and all three heats at saturation were 0.3 to 0.7 eV too high; no compound was checked."}, "notes": ["One atom of Ba took the place of one of La or Si or Rh in a supercell of 60 atoms that repeats every 9.8 Å, and the atoms were relaxed in the fixed cell. Each of four unlike sites was calculated.", "An element's sites are numbered in the order in which the structure lists them."], "values": {"replaces": "La", "heat_of_solution_from_its_element_eV": -0.61, "chemical_potential_of_the_replaced_atom_for_that_heat_from_its_element_eV": -2.14, "heat_of_solution_at_saturation_eV": 0.07, "change_of_volume_Å3_per_solute_atom": 3.6}, "structure": {"cell": {"a": 7.143, "b": 9.804, "c": 5.628}, "sites": [["La", "4e", 0, 0.25, 0.7096], ["Rh", "4c", 0.25, 0.25, 0.25], ["Rh", "8f", 0.2837, 0, 0], ["Si", "8h", 0, 0.0776, 0.1975]], "relaxed_in": "r²SCAN", "starting_structure": "a calculated one from the Materials Project"}, "ground_state": {"method": "r²SCAN", "program": "our DFT code", "energy_above_hull_meV_per_atom": 0, "magnetic_order": "none"}, "notes_on_the_results": {"notes": ["Its heat of solution on La is −0.61 eV, counted from bcc Ba (space group Im-3m), so dissolving it gives off heat. That is for the growth of the host that favours the solute most, with a chemical potential, counted from the element at 0 K, of −2.14 eV for La, in equilibrium with solid LaRh₆Si₄ (structure by analogy). The heat would be 3.57 eV on Si, 4.70 eV on Rh1 and 5.25 eV on Rh2, in the growth that favours each. So those differences needn't be site preferences. The Ba prefers the site of La to that of Rh1 by 5.31 eV where the host is grown poorest in La, the site of La to that of Si by 3.98 eV where it is poorest in Si, and the site of La to that of Si by 3.67 eV where it is poorest in Rh. At saturation the heat on La is 0.07 eV, with chemical potentials, counted from the elements at 0 K, of −0.21 eV for Ba and −1.66 eV for La, in equilibrium with solid BaRh₃Si₂ (structure by analogy). That heat depends on how stable solid BaRh₃Si₂ really is, for which only a predicted structure was used. The higher the heat at saturation, the less dissolves.", "With the Ba on La, relaxing moves the nearest atoms: 12 Rh by 0.04 Å outwards on average; 6 Si by 0.02 Å outwards on average; 2 La by 0.04 Å inwards. The Ba ends 0.04 Å off the site, and as nearest neighbours has 12 Rh at 3.19 to 3.57 Å, 6 Si at 3.21 to 3.38 Å and 2 La at 3.56 Å. By the cell's stress and the host's bulk modulus, each atom of Ba would swell the crystal by 3.6 Å³, or 22% of a mean atom's volume. This state has no moments, and no run started with one on the solute.", "On Si the Ba would change the volume by +22.9 Å³, ends 0.53 Å off the site, and has 6 Rh at 2.66 to 2.96 Å, 2 Si at 3.00 to 3.10 Å and 1 La at 3.04 Å. On Rh1 it would change the volume by +20.9 Å³, ends 1.06 Å off the site, and has 2 Rh at 2.70 Å, 2 La at 2.92 to 3.07 Å and 4 Si at 2.93 Å. On Rh2 it would change the volume by +22.1 Å³, ends 0.99 Å off the site, and has 2 Rh at 2.65 to 2.79 Å, 4 Si at 2.86 to 2.96 Å and 2 La at 2.97 to 3.03 Å.", "No site between the atoms was calculated. Each cell was relaxed again after the Ba had been pushed 0.3 Å off its place, so that no symmetry could hold it. That lowered the cell's energy by 0.62 eV for the lone Ba on Rh1, and the results above are for that form. A lower form may still have been missed. Zero-point motion and the entropy of vibrations are left out.", "The remaining notes are on the crystal's structure and ground state.", "An estimate puts this formula's other structure higher. It rests on a stored DFT result in ABINIT's r²SCAN, shifted by a fit to the scale of our DFT code's r²SCAN. Only the shift depends on a structure that a learned potential relaxed."]}, "run_times": {"this_property": ["Choice of a supercell: 3 s on 16 vCPUs (AMD EPYC).", "Our DFT code, r²SCAN single point, 13 runs: from 17 s (12 atoms, 800 k-points) to 4.8 min (60 atoms, 160 k-points) on 16 vCPUs (AMD EPYC), summing to 26 min.", "Our DFT code, r²SCAN relaxation in a fixed cell, 13 runs (60 atoms, 18 k-points): from 31 s (5 steps) to 2.6 min (13 steps) on 16 vCPUs, summing to 16 min.", "Together these used 11 vCPU-hours.", "Its runs, timed or not, include those on the perfect crystal, but not any shared ones behind its elements' energies and its competing phases."]}}